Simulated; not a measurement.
{"material": "amorphous Ge₁₄Se₇₅Te₁₁", "family": "selector and phase-change alloys", "design": {"base": "Se", "second": "Ge", "second_percent": 14, "third": "Te", "third_percent": 11, "fourth": null, "fourth_percent": 0}, "nominal_atomic_percent": {"Ge": 14.0, "Se": 75.0, "Te": 11.0}, "method": "One cell of this glass, which learned potentials quenched from the melt and DFT then relaxed. One cell's values scatter about the glass's. The melts were cooled under a load, which was chosen to bring six trial glasses near their measured densities. So fast a quench leaves more disorder than a real glass has, and the composition may really crystallise or unmix. VASP then calculated the cells in r²SCAN+rVV10 at one k-point, without spin. A cell counts as relaxed if no force is over 0.15 eV/Å. A learned potential proposes how the ions follow a strain or a field, and directions in which it slides are pinned. That can leave one cell's modulus a fifth too high. The moduli are Voigt's averages, an upper bound. Neighbours are counted within 0.4 Å of the sum of their covalent radii but not across four-membered rings, and their means are over the atoms. The mean bond length averages each kind of bond's median. The formation energy is from the elements' crystals and molecules, whose runs had their own cutoff and k-meshes, with no correction. The electrons' responses are plain r²SCAN's. The spectrum is of independent electrons on a finer mesh, with the empty bands raised by HSE06's shift. Tauc's line is fitted where α is 100,000 to 400,000 per cm. The index is at 1550 nm, from that spectrum alone. The index leaves out the defects' absorption, below the Tauc gap or under 0.25 eV in r²SCAN. A nearly gapless cell's index can be a fifth from the others'.", "check_against_measurements": {"summary": "Against measurements on chalcogenide films and glasses, this method's mean error, and its root-mean-square error in a change, were: density 3% low and 4% (32 cases, and 1 with no value); Young's modulus 14% low and 20% (32 cases); index 7% high and 11% (18 cases); dielectric constant κ 4% high and 24% (8 cases, and 2 with no value); Tauc gap 22% low and 29% (27 cases). Over amorphous materials of all sorts, they were 1% high and 2% for 50 bond lengths, and 1% high and 13% for 53 coordination numbers. Between like materials the Tauc gap did no better than predicting no change. There were too few cases to judge dielectric constant κ. No formation energy or thermal conductivity was compared.", "properties": {"density": {"bar": "met", "least_change_taken_as_resolved": "10%"}, "Young's modulus": {"bar": "missed, with an error in a change of 20%, against a bar of 13% and 44% for predicting no change", "least_change_taken_as_resolved": "22%"}, "refractive index": {"bar": "missed, with an error in a change of 11%, against a bar of 3.5% and 22% for predicting no change", "least_change_taken_as_resolved": "13%"}, "mean bond length": {"bar": "missed, with an error in a change of 2.7% among films, against a bar of 2% and 22% for predicting no change", "least_change_taken_as_resolved": "4%"}, "mean coordination number": {"bar": "missed, with an error in a change of 13% (15% among films), against a bar of 10% and 69% for predicting no change", "least_change_taken_as_resolved": "17%"}}, "failed": {"Tauc gap, between like materials": "an error in a change of 29%, against a bar of 9% and 24% for predicting no change"}}, "atoms_in_the_cell": {"Ge": 14, "Se": 75, "Te": 11}, "density_g_per_cm3": 4.393, "youngs_modulus_gpa": 12.659, "mean_coordination": 2.28, "mean_bond_length_angstrom": 2.414, "formation_energy_ev_per_atom": -0.031, "bulk_modulus_gpa": 11.115, "shear_modulus_gpa": 4.831, "failures": [], "structure_from_the_learned_potential": {"cubic_cell_side_angstrom": 14.601, "positions_angstrom": {"Ge": [[6.878, 7.155, 0.438], [0.297, 1.287, 1.281], [6.758, 9.115, 10.99], [3.359, 12.903, 5.327], [2.862, 10.378, 3.733], [13.005, 13.568, 1.778], [11.455, 14.024, 12.794], [2.509, 7.581, 1.67], [10.087, 10.529, 11.302], [1.384, 7.415, 9.526], [7.876, 3.81, 14.389], [5.716, 6.013, 6.223], [13.607, 9.903, 10.704], [13.854, 5.666, 1.47]], "Se": [[0.87, 6.473, 2.978], [0.276, 2.758, 3.183], [4.157, 11.737, 12.929], [6.434, 9.787, 6.469], [7.746, 5.869, 13.217], [12.207, 7.184, 0.698], [4.389, 12.161, 3.328], [13.41, 12.572, 13.176], [6.624, 3.973, 9.546], [2.839, 1.803, 6.168], [8.232, 12.85, 5.672], [1.897, 1.947, 14.188], [13.51, 4.164, 6.727], [3.099, 3.14, 9.295], [12.62, 0.768, 11.053], [7.533, 9.986, 2.444], [0.792, 10.367, 2.577], [7.294, 1.748, 9.678], [9.033, 12.889, 7.898], [0.777, 13.649, 1.892], [0.804, 6.783, 13.168], [2.065, 6.016, 11.367], [12.283, 11.705, 0.518], [8.798, 4.265, 1.928], [2.144, 10.937, 5.931], [6.122, 1.228, 1.467], [0.819, 2.801, 9.785], [9.075, 12.977, 0.554], [5.466, 5.732, 1.752], [12.023, 8.669, 2.532], [8.715, 8.05, 1.636], [2.24, 6.245, 7.753], [6.23, 11.028, 9.653], [12.531, 9.311, 6.906], [12.051, 13.903, 3.944], [12.557, 4.654, 10.068], [1.634, 9.504, 0.567], [11.059, 14.022, 7.632], [12.894, 3.899, 2.735], [2.354, 9.604, 9.744], [7.251, 4.54, 7.315], [7.334, 6.68, 4.596], [9.192, 1.951, 4.711], [13.31, 11.71, 9.152], [10.041, 9.659, 9.052], [14.492, 4.698, 13.989], [1.877, 0.136, 4.86], [3.59, 5.94, 0.333], [9.3, 2.336, 13.186], [13.625, 7.664, 5.585], [2.284, 13.096, 12.858], [13.639, 7.847, 9.497], [12.615, 1.009, 0.602], [13.359, 12.301, 5.01], [9.686, 7.458, 9.779], [9.913, 12.82, 11.113], [4.013, 8.354, 3.362], [9.08, 11.684, 2.577], [7.356, 7.358, 9.484], [1.177, 10.079, 11.714], [10.403, 1.675, 7.741], [4.907, 8.232, 12.23], [4.947, 13.291, 7.037], [5.56, 9.021, 14.328], [11.306, 3.554, 13.354], [9.646, 1.918, 9.944], [11.776, 7.13, 4.29], [3.876, 5.136, 4.988], [9.622, 2.098, 2.44], [11.603, 10.667, 5.266], [5.794, 2.675, 14.243], [8.393, 9.552, 12.646], [3.279, 0.089, 14.345], [11.931, 9.425, 12.32], [11.17, 5.324, 11.842]], "Te": [[6.174, 12.666, 11.622], [14.381, 13.705, 10.36], [4.572, 8.059, 7.387], [4.548, 2.763, 4.477], [7.108, 0.543, 5.31], [14.239, 1.906, 7.732], [6.611, 13.56, 0.373], [4.042, 0.969, 10.33], [8.502, 8.415, 6.048], [3.043, 13.602, 8.776], [11.344, 4.931, 7.8]]}}, "structure_relaxed_by_dft": {"cubic_cell_side_angstrom": 14.665, "positions_angstrom": {"Ge": [[6.932, 7.044, 0.331], [14.517, 1.093, 1.092], [6.98, 9.353, 11.158], [3.31, 12.996, 5.334], [2.763, 10.438, 3.707], [12.758, 13.343, 1.909], [12.313, 13.98, 12.933], [2.537, 7.385, 1.944], [10.354, 10.774, 11.75], [1.475, 7.661, 9.374], [7.94, 3.732, 14.374], [5.787, 6.125, 6.149], [13.818, 10.033, 10.874], [14.133, 5.858, 1.399]], "Se": [[0.78, 6.446, 3.256], [14.198, 2.502, 2.954], [4.526, 11.875, 13.506], [6.684, 9.836, 6.404], [7.618, 5.731, 13.121], [12.324, 7.272, 0.783], [4.276, 12.233, 3.297], [13.871, 12.329, 13.577], [6.667, 3.984, 9.468], [3.334, 1.844, 6.07], [7.903, 13.148, 5.132], [1.388, 1.694, 14.0], [13.34, 3.854, 6.377], [3.032, 3.274, 9.254], [13.21, 0.838, 11.364], [7.858, 9.671, 2.537], [0.726, 10.251, 2.547], [7.189, 1.711, 9.514], [8.4, 12.737, 7.385], [0.453, 13.682, 2.052], [1.033, 7.368, 13.009], [2.155, 6.307, 11.223], [12.344, 11.439, 0.548], [9.106, 4.31, 1.715], [1.96, 11.081, 5.858], [6.388, 1.31, 1.795], [0.703, 3.28, 9.635], [9.165, 12.83, 0.69], [5.727, 5.763, 1.94], [12.016, 8.501, 2.782], [8.912, 7.852, 1.39], [2.186, 6.553, 7.528], [6.257, 11.319, 9.965], [12.428, 9.377, 7.041], [11.677, 13.79, 3.963], [12.259, 4.947, 9.534], [1.543, 9.142, 0.608], [10.6, 13.452, 7.673], [12.72, 4.06, 2.033], [2.426, 9.862, 9.682], [7.271, 4.587, 7.241], [7.502, 6.72, 4.572], [9.188, 2.163, 4.746], [13.498, 11.974, 9.465], [10.284, 10.388, 9.39], [0.72, 5.227, 14.144], [1.977, 0.302, 4.976], [3.65, 5.586, 0.817], [9.243, 2.253, 13.027], [13.481, 7.537, 5.879], [2.576, 13.087, 13.464], [13.772, 8.033, 9.601], [12.118, 0.612, 0.415], [13.076, 12.183, 4.937], [10.024, 8.08, 9.797], [10.256, 13.18, 12.06], [4.072, 8.484, 3.401], [9.423, 11.36, 2.571], [7.7, 7.788, 9.503], [1.406, 10.213, 11.758], [10.451, 1.165, 7.756], [5.077, 8.284, 12.152], [4.875, 13.255, 7.105], [5.453, 8.822, 14.394], [11.24, 3.491, 12.912], [9.537, 1.647, 9.856], [11.705, 6.907, 4.546], [3.843, 5.333, 4.99], [9.864, 2.224, 2.529], [11.345, 10.506, 5.338], [5.892, 2.539, 14.462], [8.51, 9.805, 12.924], [3.067, 0.357, 0.188], [12.169, 9.445, 12.532], [10.9, 5.27, 11.384]], "Te": [[6.246, 12.938, 11.908], [0.242, 13.669, 10.754], [4.814, 8.218, 7.396], [4.524, 3.072, 4.139], [6.983, 0.859, 5.096], [14.306, 1.948, 7.741], [6.768, 13.622, 0.843], [3.786, 1.091, 10.372], [8.693, 8.347, 6.166], [2.913, 13.747, 8.75], [11.01, 4.381, 7.318]]}}, "run_times": ["melt and quench on a learned NEP in LAMMPS, and an anneal on PET-MAD-S 1.6, 6 runs (100 atoms): 1,024 to 1,385 s each on 4 vCPUs (AMD EPYC).", "r²SCAN+rVV10 relaxation in VASP, 6 runs (100 atoms): 605 to 3,662 s each on 16 vCPUs (AMD EPYC, Intel Xeon).", "r²SCAN response to a field in VASP, 4 runs (100 atoms): 1,787 to 6,020 s each on 16 vCPUs (AMD EPYC).", "r²SCAN+rVV10 force constants in VASP, 4 runs (100 atoms): 497 to 906 s each on 16 vCPUs (AMD EPYC).", "r²SCAN+rVV10 elastic constants in VASP, 5 runs (100 atoms): 820 to 1,136 s each on 16 vCPUs (AMD EPYC, Intel Xeon).", "HSE06 levels in VASP, 4 runs (100 atoms): 217 to 423 s each on 16 vCPUs (AMD EPYC).", "r²SCAN optical spectrum in VASP, 4 runs (100 atoms): 556 to 1,327 s each on 16 vCPUs (AMD EPYC).", "r²SCAN+rVV10 elastic constants in VASP, with no result: 1,285 s on 16 vCPUs (AMD EPYC)."]}